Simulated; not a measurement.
{"formula": "SnGe2S6", "space_group": "C2/c", "property": "electric field gradients and quadrupole couplings", "method": {"name": "r²SCAN+rVV10", "program": "dft", "known_error": "In our tests on 74 crystals, 83 quadrupole couplings of various elements lay typically 10% from the measured ones, and within 25% four times in five, though small ones can be far off."}, "notes": ["The gradients are for atoms at rest. Vzz is the tensor's principal value of largest size. A coupling is the size of eQVzz/h, for the isotope's tabulated quadrupole moment Q (Stone, IAEA, INDC(NDS)-0833, 2021). A site's number counts its element's sites in the structure's order.", "Spin–orbit coupling is left out, which can move the gradients at and beside Sn. In our tests it moved some heavy elements' by next to nothing, and Bi's in Bi₂Se₃ by over half.", "The remaining notes are on the crystal's structure and ground state.", "The gap in r²SCAN+rVV10 is typically 20 to 30% too narrow, by our tests."], "caution": "Some of these results are doubtful; see the notes after them.", "values": {"sites": {"Sn": {"Vzz_1e21_V_per_m2": -4.44, "asymmetry": 0.72}, "Ge": {"Vzz_1e21_V_per_m2": 3.0, "asymmetry": 0.92, "isotope": "73Ge", "quadrupole_coupling_size_MHz": 14.2, "highest_NQR_line_MHz": 2.2}, "S1": {"Vzz_1e21_V_per_m2": -17.5, "asymmetry": 0.61, "Vzz_axis": "at 89° to its shortest bond (to Ge)", "isotope": "33S", "quadrupole_coupling_size_MHz": 29.4, "highest_NQR_line_MHz": 15.6}, "S2": {"Vzz_1e21_V_per_m2": -18.5, "asymmetry": 0.58, "Vzz_axis": "at 89° to its shortest bond (to Ge)", "isotope": "33S", "quadrupole_coupling_size_MHz": 31.0, "highest_NQR_line_MHz": 16.3}, "S3": {"Vzz_1e21_V_per_m2": -18.1, "asymmetry": 0.61, "Vzz_axis": "at 88° to its shortest bond (to Ge)", "isotope": "33S", "quadrupole_coupling_size_MHz": 30.4, "highest_NQR_line_MHz": 16.1}}}, "structure": {"cell": {"a": 12.856, "b": 12.765, "c": 5.925, "beta": 115.66}, "sites": [["Sn", "4e", 0, 0.1976, 0.25], ["Ge", "8f", 0.2077, 0.4192, 0.3246], ["S", "8f", 0.1086, 0.0833, 0.6035], ["S", "8f", 0.1258, 0.2783, 0.0956], ["S", "8f", 0.1459, 0.4288, 0.6191]], "relaxed_in": "r²SCAN+rVV10", "starting_structure": "a calculated one from the Alexandria database"}, "ground_state": {"method": "r²SCAN+rVV10", "program": "dft", "energy_above_hull_meV_per_atom": 66, "magnetic_order": "none"}, "notes_on_the_results": {"notes": ["By Löwdin's projections, S1's p orbital along the axis of Vzz holds 1.81 electrons, and the two across it 1.37 each on average; S2's p orbital along the axis of Vzz holds 1.81 electrons, and the two across it 1.35 each on average; S3's p orbital along the axis of Vzz holds 1.81 electrons, and the two across it 1.35 each on average. These counts move charge from anions to cations, so they compare only between sites with like neighbours, and to about 0.03 electron. In our tests such counts followed large changes of a gradient, but not always those of about 10%.", "Where the asymmetry is near 1, Vzz's sign and axis say little."]}, "run_times": {"this_property": ["r²SCAN+rVV10 single point with electric field gradients (18 atoms, 90 k-points): 13 s on 16 vCPUs (AMD EPYC).", "r²SCAN+rVV10 single point (18 atoms, 90 k-points): 19 s on 16 vCPUs (AMD EPYC).", "Together these used 8.5 vCPU-minutes."]}}